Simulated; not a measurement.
{"material": "amorphous Si₅₂Al₃₆B₁₂ oxide", "family": "silicate glasses and oxynitrides", "design": {"base": "Si", "second": "B", "second_percent": 12, "third": "Al", "third_percent": 36, "fourth": null, "fourth_percent": 0, "nitrogen": 0}, "nominal_atomic_percent": {"Al": 13.04, "B": 4.35, "O": 63.77, "Si": 18.84}, "method": "One cell of this glass, which learned potentials quenched from the melt and DFT then relaxed. One cell's values scatter about the glass's. Springs kept the hot anions from pairing. So fast a quench leaves more disorder than a real glass has, and the composition may really crystallise or unmix. VASP then calculated the cells in r²SCAN+rVV10 at one k-point, without spin. A learned potential proposes how the ions follow a strain or a field, and directions in which it slides are pinned. That can leave one cell's modulus a fifth too high. The moduli are Voigt's averages, an upper bound. Neighbours are counted within 1.32 times the cation's usual distance to its three nearest anions, and their means are over the cations. The mean bond length averages each kind of bond's median. The formation energy is from the elements' crystals and molecules, with no correction. The electrons' responses are plain r²SCAN's. The spectrum is of independent electrons on a finer mesh, with the empty bands raised by HSE06's shift. Tauc's line is fitted where α is 30,000 to 200,000 per cm, and no gap is given where it ends well below the cells' lowest transitions. The index is at 633 nm, from ε∞ in a finite field, with that spectrum's dispersion.", "check_against_measurements": {"summary": "Against measurements on dense films and bulk glasses of oxides and oxynitrides, this method's mean error, and its root-mean-square error in a change, were: density 1% low and 5% (45 cases); Young's modulus 18% low and 21% (29 cases); index 1% high and 3% (34 cases); dielectric constant κ 3% low and 37% (76 cases); Tauc gap 13% low and 23% (31 cases, and 1 with no value). Over amorphous materials of all sorts, they were 1% high and 2% for 50 bond lengths, and 1% high and 13% for 53 coordination numbers. No formation energy or thermal conductivity was compared.", "properties": {"density": {"bar": "met", "least_change_taken_as_resolved": "12%"}, "Young's modulus": {"bar": "missed, with an error in a change of 21% (23% among films), against a bar of 11% and 64% for predicting no change", "least_change_taken_as_resolved": "26%"}, "refractive index": {"bar": "missed, with an error in a change of 4.1% among films, against a bar of 3.5% and 19% for predicting no change", "least_change_taken_as_resolved": "7%"}, "dielectric constant κ": {"bar": "missed, with an error in a change of 37% (45% among films), against a bar of 15% and 90% for predicting no change", "least_change_taken_as_resolved": "57%"}, "Tauc gap": {"bar": "missed, with an error in a change of 23%, against a bar of 9% and 39% for predicting no change", "least_change_taken_as_resolved": "26%"}, "mean bond length": {"bar": "missed, with an error in a change of 2.7% among films, against a bar of 2% and 22% for predicting no change", "least_change_taken_as_resolved": "4%"}, "mean coordination number": {"bar": "missed, with an error in a change of 13% (15% among films), against a bar of 10% and 69% for predicting no change", "least_change_taken_as_resolved": "17%"}}}, "atoms_in_the_cell": {"Al": 13, "B": 5, "O": 65, "Si": 19}, "density_g_per_cm3": 2.37, "youngs_modulus_gpa": 60.955, "mean_coordination": 3.919, "mean_bond_length_angstrom": 1.653, "formation_energy_ev_per_atom": -2.925, "bulk_modulus_gpa": 51.298, "shear_modulus_gpa": 23.409, "failures": [], "structure_from_the_learned_potential": {"cubic_cell_side_angstrom": 11.186, "positions_angstrom": {"Al": [[8.159, 5.298, 8.104], [2.238, 0.046, 5.489], [11.121, 4.077, 10.007], [4.147, 6.98, 6.779], [2.062, 5.382, 0.435], [10.842, 1.1, 7.23], [6.226, 11.137, 3.927], [7.506, 0.195, 6.564], [8.598, 0.708, 2.803], [10.105, 3.157, 3.553], [0.696, 9.421, 4.391], [0.814, 1.37, 3.238], [8.571, 8.21, 7.684]], "B": [[6.206, 7.845, 8.394], [4.873, 1.409, 5.822], [6.472, 2.542, 2.411], [2.574, 4.324, 9.147], [1.951, 8.662, 6.814]], "O": [[5.112, 10.828, 9.892], [1.949, 1.708, 2.037], [11.027, 0.536, 8.779], [5.545, 4.537, 0.315], [7.117, 4.852, 9.396], [1.584, 0.838, 10.787], [6.164, 0.815, 5.472], [7.621, 3.197, 2.105], [8.047, 10.754, 4.199], [10.629, 2.469, 10.509], [0.441, 6.864, 8.424], [2.077, 7.173, 0.986], [5.373, 9.743, 3.624], [5.789, 9.307, 0.666], [9.963, 4.882, 8.732], [5.761, 7.096, 3.48], [8.858, 2.95, 4.718], [6.485, 6.997, 10.863], [9.374, 6.607, 7.082], [7.663, 7.883, 1.923], [8.382, 8.935, 10.992], [3.786, 0.021, 0.917], [6.803, 1.259, 2.892], [5.2, 2.941, 2.299], [4.94, 7.579, 8.24], [8.973, 1.211, 6.694], [10.266, 9.569, 4.917], [1.74, 9.431, 1.498], [3.434, 8.075, 3.164], [4.839, 2.655, 6.315], [9.911, 4.334, 2.37], [2.34, 3.452, 6.096], [2.016, 9.454, 5.633], [1.282, 3.951, 8.855], [7.791, 0.03, 10.114], [8.13, 7.981, 4.422], [10.309, 11.022, 11.088], [8.369, 10.854, 1.512], [7.264, 7.028, 7.966], [10.672, 2.865, 6.735], [3.398, 9.015, 10.669], [4.729, 8.118, 5.587], [8.134, 9.613, 6.447], [8.109, 5.246, 0.575], [10.204, 1.448, 2.953], [2.484, 7.47, 6.89], [0.842, 7.98, 3.456], [1.319, 11.035, 3.918], [0.268, 5.134, 6.291], [0.514, 3.036, 4.341], [7.838, 5.599, 3.227], [3.837, 0.646, 5.43], [4.283, 5.29, 6.365], [6.819, 9.087, 8.764], [1.01, 0.895, 6.264], [2.915, 5.205, 10.113], [6.532, 0.379, 7.915], [8.114, 3.907, 7.033], [0.733, 8.64, 10.292], [3.184, 4.694, 1.613], [3.669, 2.522, 0.223], [9.883, 8.878, 8.566], [0.422, 5.025, 0.157], [1.183, 9.269, 7.775], [3.599, 3.754, 8.392]], "Si": [[6.555, 10.678, 9.215], [4.796, 8.282, 4.021], [8.707, 9.384, 4.902], [2.722, 1.277, 0.691], [4.517, 10.089, 0.004], [1.966, 8.65, 0.088], [0.218, 8.433, 8.773], [0.78, 3.627, 5.91], [7.058, 8.275, 0.491], [8.786, 10.509, 0.009], [10.731, 5.829, 7.598], [9.011, 2.865, 6.297], [3.791, 3.841, 6.81], [2.037, 8.089, 2.424], [4.352, 3.744, 1.082], [0.008, 0.986, 10.305], [6.756, 5.368, 10.837], [8.393, 4.655, 2.026], [7.339, 7.115, 3.281]]}}, "structure_relaxed_by_dft": {"cubic_cell_side_angstrom": 11.149, "positions_angstrom": {"Al": [[8.12, 5.299, 8.041], [2.251, 0.053, 5.474], [11.058, 4.064, 9.962], [4.121, 6.987, 6.807], [2.053, 5.363, 0.434], [10.811, 1.114, 7.175], [6.207, 11.096, 3.905], [7.508, 0.192, 6.509], [8.594, 0.696, 2.813], [10.096, 3.161, 3.502], [0.705, 9.384, 4.394], [0.834, 1.367, 3.232], [8.492, 8.212, 7.696]], "B": [[6.163, 7.817, 8.391], [4.879, 1.428, 5.793], [6.466, 2.516, 2.369], [2.562, 4.296, 9.114], [1.929, 8.637, 6.832]], "O": [[5.068, 10.771, 9.793], [1.954, 1.71, 2.019], [10.968, 0.542, 8.724], [5.519, 4.524, 0.293], [7.096, 4.814, 9.334], [1.571, 0.834, 10.727], [6.164, 0.827, 5.446], [7.62, 3.164, 2.049], [8.03, 10.721, 4.217], [10.565, 2.461, 10.469], [0.418, 6.852, 8.426], [2.071, 7.139, 1.003], [5.385, 9.681, 3.611], [5.758, 9.285, 0.63], [9.918, 4.856, 8.687], [5.737, 7.022, 3.589], [8.841, 2.944, 4.655], [6.44, 6.973, 10.784], [9.328, 6.612, 7.072], [7.549, 7.83, 1.929], [8.364, 8.864, 10.974], [3.778, 0.029, 0.888], [6.796, 1.238, 2.863], [5.19, 2.912, 2.261], [4.885, 7.584, 8.282], [8.967, 1.213, 6.625], [10.249, 9.541, 4.939], [1.746, 9.397, 1.533], [3.434, 8.023, 3.186], [4.857, 2.674, 6.286], [9.902, 4.337, 2.32], [2.36, 3.491, 6.051], [2.003, 9.434, 5.653], [1.265, 3.929, 8.814], [7.73, 0.016, 10.161], [8.131, 7.933, 4.404], [10.282, 10.965, 11.038], [8.4, 10.747, 1.566], [7.196, 6.992, 7.917], [10.639, 2.879, 6.689], [3.355, 8.982, 10.622], [4.693, 8.152, 5.635], [8.103, 9.57, 6.433], [8.076, 5.247, 0.549], [10.197, 1.443, 2.933], [2.45, 7.436, 6.895], [0.839, 7.928, 3.478], [1.329, 10.992, 3.91], [0.262, 5.146, 6.255], [0.53, 3.035, 4.309], [7.808, 5.544, 3.207], [3.842, 0.663, 5.401], [4.306, 5.31, 6.381], [6.836, 9.055, 8.73], [1.038, 0.942, 6.232], [2.905, 5.189, 10.074], [6.583, 0.398, 7.889], [8.08, 3.917, 6.956], [0.689, 8.617, 10.309], [3.175, 4.677, 1.611], [3.65, 2.521, 0.183], [9.814, 8.861, 8.578], [0.419, 5.005, 0.144], [1.164, 9.249, 7.794], [3.587, 3.714, 8.362]], "Si": [[6.546, 10.655, 9.183], [4.783, 8.246, 4.061], [8.691, 9.337, 4.896], [2.708, 1.276, 0.664], [4.485, 10.055, 11.112], [1.941, 8.617, 0.116], [0.185, 8.418, 8.787], [0.795, 3.638, 5.875], [7.01, 8.233, 0.48], [8.768, 10.438, 0.041], [10.689, 5.824, 7.573], [8.984, 2.869, 6.237], [3.805, 3.85, 6.784], [2.038, 8.041, 2.446], [4.337, 3.726, 1.063], [11.141, 0.981, 10.254], [6.725, 5.346, 10.768], [8.375, 4.634, 1.986], [7.3, 7.057, 3.297]]}}, "run_times": ["melt and quench on the learned potential PET-MAD-S 1.6, 6 runs (97 to 102 atoms): 4,353 to 8,092 s each on 4 vCPUs (AMD EPYC, Intel Xeon).", "r²SCAN+rVV10 relaxation in VASP, 6 runs (97 to 102 atoms): 160 to 468 s each on 16 vCPUs (AMD EPYC, Intel Xeon).", "r²SCAN response to a field in VASP, 4 runs (97 to 102 atoms): 732 to 1,734 s each on 16 vCPUs (AMD EPYC, Intel Xeon).", "r²SCAN response to a field in VASP (again, by damped steps, as the Born charges had missed their sum rule), 2 runs (102 atoms): 1,702 to 2,540 s each on 16 vCPUs (AMD EPYC).", "r²SCAN+rVV10 force constants in VASP, 4 runs (97 to 102 atoms): 414 to 715 s each on 16 vCPUs (AMD EPYC, Intel Xeon).", "r²SCAN+rVV10 elastic constants in VASP, 6 runs (97 to 102 atoms): 672 to 2,057 s each on 16 vCPUs (AMD EPYC, Intel Xeon).", "HSE06 levels in VASP, 4 runs (97 to 102 atoms): 112 to 189 s each on 16 vCPUs (AMD EPYC, Intel Xeon).", "r²SCAN optical spectrum in VASP, 4 runs (97 to 102 atoms): 396 to 409 s each on 16 vCPUs (AMD EPYC, Intel Xeon)."]}